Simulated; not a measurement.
{"material": "amorphous La₄₀Zr₃₁Ti₂₉ oxide", "family": "optical oxide films and glasses", "design": {"base": "La", "second": "Ti", "second_percent": 29, "third": "Zr", "third_percent": 31, "fourth": null, "fourth_percent": 0}, "nominal_atomic_percent": {"La": 14.29, "O": 64.29, "Ti": 10.36, "Zr": 11.07}, "method": "One cell of this glass, which learned potentials quenched from the melt and DFT then relaxed. One cell's values scatter about the glass's. Springs kept the hot anions from pairing. So fast a quench leaves more disorder than a real glass has, and the composition may really crystallise or unmix. VASP then calculated the cells in r²SCAN+rVV10 at one k-point, without spin. A cell counts as relaxed if no force is over 0.15 eV/Å. A learned potential proposes how the ions follow a strain or a field, and directions in which it slides are pinned. That can leave one cell's modulus a fifth too high. The moduli are Voigt's averages, an upper bound. Neighbours are counted within 1.32 times the cation's usual distance to its three nearest anions, and their means are over the cations. The mean bond length averages each kind of bond's median. The formation energy is from the elements' crystals and molecules, whose runs had their own cutoff and k-meshes, with no correction. The electrons' responses are plain r²SCAN's. The spectrum is of independent electrons on a finer mesh, with the empty bands raised by HSE06's shift. Tauc's line is fitted where α is 30,000 to 200,000 per cm, and no gap is given where it ends well below the cells' lowest transitions. The index is at 633 nm, from ε∞ in a finite field, with that spectrum's dispersion.", "check_against_measurements": {"summary": "Against measurements on dense films and bulk glasses of oxides and oxynitrides, this method's mean error, and its root-mean-square error in a change, were: density 1% low and 5% (45 cases); Young's modulus 18% low and 21% (29 cases); index 1% high and 3% (34 cases); dielectric constant κ 3% low and 37% (76 cases); Tauc gap 13% low and 23% (31 cases, and 1 with no value). Over amorphous materials of all sorts, they were 1% high and 2% for 50 bond lengths, and 1% high and 13% for 53 coordination numbers. No formation energy or thermal conductivity was compared.", "properties": {"density": {"bar": "met", "least_change_taken_as_resolved": "12%"}, "Young's modulus": {"bar": "missed, with an error in a change of 21% (23% among films), against a bar of 11% and 64% for predicting no change", "least_change_taken_as_resolved": "26%"}, "refractive index": {"bar": "missed, with an error in a change of 4.1% among films, against a bar of 3.5% and 19% for predicting no change", "least_change_taken_as_resolved": "7%"}, "dielectric constant κ": {"bar": "missed, with an error in a change of 37% (45% among films), against a bar of 15% and 90% for predicting no change", "least_change_taken_as_resolved": "57%"}, "Tauc gap": {"bar": "missed, with an error in a change of 23%, against a bar of 9% and 39% for predicting no change", "least_change_taken_as_resolved": "26%"}, "mean bond length": {"bar": "missed, with an error in a change of 2.7% among films, against a bar of 2% and 22% for predicting no change", "least_change_taken_as_resolved": "4%"}, "mean coordination number": {"bar": "missed, with an error in a change of 13% (15% among films), against a bar of 10% and 69% for predicting no change", "least_change_taken_as_resolved": "17%"}}}, "known_limit": "In the comparison with measurements, five of nine films with much La or Zr had a calculated κ of 1.6 to 1.8 times the measured one, though two of LaLuO₃ had a third too little. So a rise in κ that comes from adding either may not be real.", "atoms_in_the_cell": {"La": 14, "O": 63, "Ti": 10, "Zr": 11}, "density_g_per_cm3": 5.6, "youngs_modulus_gpa": 109.148, "mean_coordination": 6.743, "mean_bond_length_angstrom": 2.263, "formation_energy_ev_per_atom": -3.647, "bulk_modulus_gpa": 100.879, "shear_modulus_gpa": 41.354, "failures": [], "structure_from_the_learned_potential": {"cubic_cell_side_angstrom": 10.979, "positions_angstrom": {"La": [[3.983, 0.153, 3.833], [2.748, 7.719, 4.449], [9.701, 2.604, 1.202], [5.69, 2.219, 6.343], [10.853, 5.424, 3.112], [3.771, 5.766, 0.838], [2.546, 7.354, 8.609], [7.875, 3.979, 9.252], [10.182, 7.143, 10.285], [8.134, 9.898, 1.278], [0.679, 0.129, 6.331], [5.291, 5.877, 6.856], [6.225, 2.384, 1.869], [2.518, 1.712, 0.828]], "O": [[3.077, 5.645, 3.191], [1.055, 5.701, 9.822], [7.152, 6.446, 8.495], [7.798, 8.971, 8.418], [0.776, 3.229, 2.199], [8.239, 1.242, 2.568], [7.189, 9.714, 3.516], [5.947, 4.327, 4.671], [10.301, 3.325, 10.094], [8.335, 4.473, 3.002], [9.678, 5.688, 1.096], [4.908, 8.315, 8.408], [4.211, 9.414, 5.332], [1.116, 9.298, 5.127], [1.708, 0.549, 2.949], [7.896, 7.655, 0.267], [3.923, 0.067, 9.931], [9.922, 10.14, 3.297], [9.853, 6.973, 7.657], [8.85, 8.659, 5.757], [5.125, 4.395, 2.153], [0.064, 0.709, 0.741], [3.76, 9.058, 2.474], [0.585, 2.487, 7.25], [7.907, 2.677, 5.269], [4.182, 0.508, 7.062], [3.328, 6.897, 6.468], [6.0, 1.288, 4.082], [10.684, 1.917, 4.558], [4.616, 0.445, 1.422], [3.155, 2.811, 8.083], [5.949, 9.623, 0.019], [6.848, 10.866, 6.181], [2.765, 3.746, 10.569], [0.82, 8.517, 9.517], [8.225, 2.063, 7.893], [7.729, 6.07, 5.708], [4.089, 5.494, 9.098], [6.397, 6.785, 2.889], [6.365, 8.024, 6.177], [9.304, 0.515, 6.071], [3.453, 2.65, 3.143], [5.979, 5.997, 0.074], [6.301, 0.205, 8.611], [9.825, 4.484, 5.251], [0.28, 6.67, 5.167], [7.651, 3.897, 0.574], [9.635, 4.357, 7.711], [4.016, 7.903, 10.856], [5.192, 2.432, 10.393], [1.955, 10.362, 8.171], [3.856, 3.973, 5.763], [2.14, 10.091, 0.55], [1.273, 4.953, 7.285], [10.295, 9.328, 0.465], [10.132, 10.8, 8.538], [0.744, 8.042, 2.742], [2.319, 1.679, 5.392], [1.431, 3.995, 4.691], [7.429, 0.926, 0.078], [1.575, 1.452, 9.651], [5.807, 3.785, 8.069], [9.018, 7.269, 3.361]], "Ti": [[1.256, 2.293, 3.777], [7.795, 4.488, 4.697], [3.953, 9.59, 0.784], [2.162, 3.393, 6.223], [3.046, 0.771, 8.549], [4.266, 3.673, 9.273], [8.109, 7.587, 7.255], [4.121, 4.241, 3.733], [10.629, 5.604, 6.633], [5.822, 0.511, 10.296]], "Zr": [[7.266, 7.825, 4.29], [9.66, 2.705, 6.421], [6.136, 7.723, 10.005], [0.576, 9.991, 2.034], [5.308, 9.678, 6.964], [7.602, 5.849, 1.465], [0.987, 3.761, 9.182], [7.956, 0.459, 4.371], [8.262, 0.013, 7.796], [0.534, 10.482, 9.94], [10.372, 8.432, 4.438]]}}, "structure_relaxed_by_dft": {"cubic_cell_side_angstrom": 10.956, "positions_angstrom": {"La": [[3.949, 0.149, 3.851], [2.722, 7.696, 4.429], [9.665, 2.591, 1.229], [5.698, 2.218, 6.358], [10.896, 5.432, 3.065], [3.747, 5.756, 0.832], [2.538, 7.317, 8.59], [7.87, 3.992, 9.272], [10.154, 7.134, 10.255], [8.142, 9.885, 1.283], [0.659, 0.11, 6.312], [5.293, 5.86, 6.854], [6.166, 2.385, 1.895], [2.513, 1.717, 0.819]], "O": [[3.006, 5.628, 3.146], [1.043, 5.683, 9.79], [7.176, 6.427, 8.5], [7.779, 8.961, 8.421], [0.793, 3.228, 2.189], [8.194, 1.244, 2.561], [7.171, 9.7, 3.512], [5.927, 4.352, 4.685], [10.267, 3.279, 10.088], [8.317, 4.468, 3.0], [9.663, 5.646, 1.071], [4.907, 8.271, 8.38], [4.237, 9.356, 5.308], [1.12, 9.368, 4.927], [1.702, 0.576, 2.919], [7.886, 7.643, 0.282], [3.92, 0.03, 9.882], [9.892, 10.103, 3.244], [9.856, 6.965, 7.641], [8.857, 8.659, 5.75], [5.124, 4.426, 2.181], [0.068, 0.692, 0.755], [3.658, 9.044, 2.471], [0.587, 2.457, 7.223], [7.894, 2.686, 5.253], [4.173, 0.502, 7.011], [3.321, 6.872, 6.439], [5.977, 1.279, 4.095], [10.627, 1.931, 4.523], [4.603, 0.423, 1.417], [3.167, 2.799, 8.058], [5.94, 9.604, 0.036], [6.846, 10.843, 6.181], [2.747, 3.748, 10.553], [0.823, 8.498, 9.484], [8.18, 2.095, 7.871], [7.738, 6.067, 5.716], [4.082, 5.486, 9.089], [6.347, 6.8, 2.884], [6.383, 8.006, 6.19], [9.293, 0.536, 6.081], [3.483, 2.64, 3.12], [5.98, 5.971, 0.079], [6.262, 0.211, 8.594], [9.819, 4.497, 5.255], [0.317, 6.699, 5.17], [7.621, 3.874, 0.595], [9.691, 4.347, 7.737], [4.02, 7.885, 10.837], [5.144, 2.415, 10.419], [1.946, 10.327, 8.13], [3.853, 3.946, 5.751], [2.139, 10.073, 0.521], [1.303, 4.921, 7.256], [10.3, 9.298, 0.471], [10.098, 10.79, 8.544], [0.702, 7.934, 2.684], [2.29, 1.654, 5.365], [1.449, 3.986, 4.674], [7.441, 0.919, 0.044], [1.577, 1.448, 9.609], [5.802, 3.781, 8.087], [8.968, 7.248, 3.338]], "Ti": [[1.235, 2.279, 3.769], [7.779, 4.494, 4.691], [3.941, 9.571, 0.786], [2.158, 3.383, 6.218], [3.039, 0.749, 8.516], [4.255, 3.663, 9.268], [8.104, 7.582, 7.251], [4.085, 4.242, 3.734], [10.633, 5.603, 6.617], [5.813, 0.507, 10.297]], "Zr": [[7.228, 7.825, 4.285], [9.637, 2.717, 6.416], [6.13, 7.704, 9.991], [0.621, 9.939, 2.043], [5.298, 9.657, 6.958], [7.584, 5.844, 1.482], [0.955, 3.741, 9.162], [7.938, 0.465, 4.373], [8.234, 0.041, 7.811], [0.527, 10.46, 9.929], [10.327, 8.403, 4.393]]}}, "run_times": ["melt and quench on the learned potential PET-MAD-S 1.6 (with VASP's single points, to correct its pressure), 6 runs (98 to 101 atoms): 9,253 to 28,513 s each on 4 vCPUs (AMD EPYC).", "r²SCAN+rVV10 relaxation in VASP, 6 runs (98 to 101 atoms): 583 to 2,327 s each on 16 vCPUs (AMD EPYC, Intel Xeon).", "r²SCAN response to a field in VASP, 4 runs (98 to 101 atoms): 2,207 to 5,908 s each on 16 vCPUs (AMD EPYC).", "r²SCAN+rVV10 force constants in VASP, 4 runs (98 to 101 atoms): 856 to 2,237 s each on 16 vCPUs (AMD EPYC, Intel Xeon).", "r²SCAN+rVV10 elastic constants in VASP, 6 runs (98 to 101 atoms): 1,420 to 4,365 s each on 16 vCPUs (AMD EPYC, Intel Xeon).", "HSE06 levels in VASP, 4 runs (98 to 101 atoms): 242 to 692 s each on 16 vCPUs (AMD EPYC, Intel Xeon).", "r²SCAN optical spectrum in VASP, 4 runs (98 to 101 atoms): 694 to 1,400 s each on 16 vCPUs (AMD EPYC, Intel Xeon)."]}